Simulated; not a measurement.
{"formula": "YNiP2", "space_group": "I-4m2", "property": "relaxed structure and formation energy", "method": {"name": "r²SCAN", "program": "dft", "known_error": "On compounds other than oxides and halides in our tests, it missed measured formation enthalpies by 0.06 eV per atom and volumes by 1.6% on average. Its competing phases and elements may have used any of our builds. Put on one zero, their energies agreed within 0.13 meV per atom in nine of ten, but about one magnetic run in fifty ended in another state."}, "notes": ["A learned potential took the relaxation's first steps, and DFT finished it. No distortion of lower symmetry was looked for, except any that an order of spins or orbitals brings, so the crystal may be unstable against one.", "The hull is built from a list of measured and predicted phases of these elements, in the same method. Most of those were relaxed by a learned potential and then loosely by DFT, which in a few left the potential's cell as it was.", "In our tests the cohesive energies of 22 transition metals missed by 0.4 eV per atom on average, and a compound carries its elements' errors in proportion.", "The states at the Fermi level are averaged over about 0.1 eV.", "The formation energy is relative to hcp Y (ferromagnetic in r²SCAN, unlike the real metal; the moments lower that metal by about 40 meV per Y atom), ferromagnetic fcc Ni and black P (measured enthalpies usually start from red P or else from white P, which lies higher).", "Our list of phases has no other structure of this formula, so none was compared."], "structure": {"cell": {"a": 3.81, "c": 9.13}, "sites": [["Y", "2a", 0, 0, 0], ["Ni", "2c", 0, 0.5, 0.25], ["P", "4e", 0, 0, 0.3745]], "relaxed_in": "r²SCAN", "before_relaxation": {"source": "a calculated one from the Alexandria database", "space_group": "I-4m2", "cell": {"a": 3.82, "c": 9.212}, "sites": [["Y", "2a", 0, 0, 0], ["Ni", "2c", 0, 0.5, 0.25], ["P", "4e", 0, 0, 0.3751]]}}, "values": {"formation_energy_eV_per_atom": -1.153, "energy_above_hull_meV_per_atom": 34, "cohesive_energy_eV_per_atom": 5.04, "band_gap_eV": 0.0, "states_at_fermi_level_per_eV_per_atom": 0.31, "unenhanced_sommerfeld_coefficient_mJ_per_K2_per_mol_of_atoms": 0.73, "density_g_per_cm3": 5.25, "volume_Å3_per_atom": 16.57, "magnetic_order": "none", "dimensions_of_bonding": 3, "is_polar": false, "nearest_neighbours_Å": {"Ni–P": 2.22, "Y–P": 2.93}, "neighbours": {"Y": "10 P (8 at 2.93 and 2 at 3.42 Å) and 4 Ni at 2.97 Å", "Ni": "4 P at 2.22 Å and 4 Y at 2.97 Å [NiP₄ tetrahedron, angles 105 to 118°]", "P": "2 Ni at 2.22 Å, 1 P at 2.29 Å and 5 Y (4 at 2.93 and 1 at 3.42 Å)"}, "shortest_distances_of_other_pairs_Å": {"Y–Y": 3.81, "Ni–Ni": 3.81}, "lowest_mixture_of_other_formulas": [{"formula": "YNi2P2", "space_group": "I4/mmm", "share_of_atoms": 0.417, "formation_energy_eV_per_atom": -1.088, "structure_is_from": "the Materials Project"}, {"formula": "YP", "space_group": "Fm-3m", "share_of_atoms": 0.333, "formation_energy_eV_per_atom": -1.872, "structure_is_from": "the Materials Project"}, {"formula": "NiP2", "space_group": "Pnnm", "share_of_atoms": 0.25, "formation_energy_eV_per_atom": -0.436, "structure_is_by_analogy": true}], "energy_above_that_mixture_meV_per_atom": 34}, "notes_on_the_results": {"notes": ["Through its 10 P, Y shares faces with 4 Y and 4 Ni, edges with 12 Y, and corners with 8 Ni. Through its 4 P, Ni shares faces with 4 Y, and corners with 8 Y and 4 Ni (Ni–P–Ni 118°).", "The NiP₂ in the mixture lies 20 meV per atom below a measured form, which is in space group C2/c (COD 1526196).", "The relaxed crystal is itself among the listed phases, one from Alexandria.", "No lower state came from starting with parallel spins."]}, "run_times": {"relaxation_and_ground_state": ["The learned potential PET-OMat, first guess at the structure, which DFT may not use (4 atoms): 8 s on 4 vCPUs (Intel Xeon).", "r²SCAN single point, 4 runs (4 atoms): from 6 s (147 k-points, spin-polarised) to 10 s (512 k-points, spin-polarised, light settings) on 4 vCPUs (AMD EPYC), summing to 30 s.", "r²SCAN relaxation (4 atoms, 576 k-points, 5 steps): 13 s on 4 vCPUs (AMD EPYC).", "r²SCAN relaxation (4 atoms, 3,200 k-points, 5 steps): 16 s on 16 vCPUs (AMD EPYC).", "r²SCAN single point with band energies (4 atoms, 600 k-points, bands at 278 k-points): 21 s on 4 vCPUs (AMD EPYC).", "Together these used 9.1 vCPU-minutes."]}}